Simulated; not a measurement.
{"formula": "BaRu(AsO4)2", "space_group": "P-3", "property": "lattice thermal conductivity", "of": {"temperature_K": 300}, "method": {"name": "the phonons' Boltzmann equation with three-phonon, four-phonon and isotope scattering but none by spins, and wave-like tunnelling between branches, on forces from r²SCAN", "program": "The DFT code, phono3py 4.13 and FourPhonon 1.3, with our own scripts for the force constants", "known_error": "In our tests near 300 K, some in PBEsol, crystals that were too anharmonic for this method or had imaginary modes came out at 0.3 to 4 times the measured value."}, "notes": ["The crystal is taken as perfectly ordered, and any mixing of its elements on one kind of site, as in a solid solution, would usually lower the conductivity, and greatly if their masses differ widely.", "The forces are those of the ferromagnetic state that was calculated, at 0 K. Heat that the spins carry is left out, and so is their scattering of phonons. That scattering would lower the lattice's part, above all where the spins are disordered. In our test at 300 K, MnF₂, MnO and MnTe, and NiO and Fe₂O₃ with a U, came out at 0.7 to 1.4 times their measured conductivities, but Cr₂O₃ at 3.4 times.", "An element's sites are numbered in the order in which the structure lists them.", "Wavevectors q are in the reciprocal axes of the conventional cell.", "The remaining notes are on the crystal's structure and ground state.", "r²SCAN can choose the wrong magnetic order, or give one to a crystal that really has none."], "caution": "Some of these results are doubtful; see the notes after them.", "structure": {"cell": {"a": 4.989, "c": 7.867}, "sites": [["Ba", "1a", 0, 0, 0], ["Ru", "1b", 0, 0, 0.5], ["As", "2d", "1/3", "2/3", 0.2837], ["O", "2d", "1/3", "2/3", 0.0723], ["O", "6g", 0.0235, 0.3233, 0.3455]], "relaxed_in": "r²SCAN", "starting_structure": "a calculated one from the Alexandria database"}, "values": {"conductivity_W_per_m_K": null}, "ground_state": {"method": "r²SCAN", "program": "dft", "energy_above_hull_meV_per_atom": 58, "magnetic_order": "ferromagnetic", "kind_of_order_is_decided_in_this_method": false}, "notes_on_the_results": {"notes": ["The conductivity isn't settled, since at 300 K the calculated widths of its phonons are on average 9.2% of their frequencies, and we trust this perturbation theory only up to 8%. The fitted force constants give no imaginary phonon.", "The solution itself came to 1.19 W/(m K), as a mean over directions. That and the figures below may be far off, and count as no values. In our tests, crystals that were too anharmonic mostly came out at 0.4 to 0.9 times their measured conductivities, but CuI at 4 times. The force constants were fitted to the forces in 118 randomly displaced supercells, with Born charges found by perturbation theory with PBEsol+U, on the crystal as relaxed in that, with a U of 3.5 eV on Ru.", "By direction, the solution came to 1.37 W/(m K) in the plane of a and b, and 0.82 along c.", "The heat capacity is 2.18 MJ/(m³ K). In displacements as large as classical thermal motion's, the cubic forces are 17% of the harmonic ones. The strongest bonds set that figure, which says little of a loosely held atom. Over all the modes, most of which carry little heat, the phonons' widths are on average 9.2% of their frequencies. Four-phonon collisions make 23% of the scattering of those that carry the heat.", "Half of the heat is carried by phonons below 56 cm⁻¹, and nine tenths below 340, in a spectrum that reaches 893 and whose widest gap runs from 551 to 732. Half is carried by free paths of over 2.8 nm, in modes that hold 1.9% of the heat capacity. Half is carried by phonons that are faster than 2.2 km/s, and half by those that live longer than 1.6 ps. These medians follow whichever modes still carry the heat, so more scattering can raise them.", "By frequency, in steps of 50 cm⁻¹ from zero, the shares of the heat are 44, 21, 6, 4, 8, 5, 4, 0, 2 and 2%, with 5% above 500. By branch, counted from the lowest at each wavevector, the first 6 carry 14, 18, 25, 2, 2 and 1%, and the other 30 together 36%.", "These are the 8 modes with the largest shares of the heat on this mesh of 847 wavevectors, each with its number of equivalent wavevectors, its frequency, speed and lifetime, and their joint share: branch 3 at q = (1/11, 0, 0), ×6, 32 cm⁻¹, 4.4 km/s, 12 ps, 10.2%; branch 2 at q = (1/11, 0, 0), ×6, 20 cm⁻¹, 2.7 km/s, 12 ps, 4.1%; branch 3 at q = (0, 0, 1/7), ×2, 22 cm⁻¹, 3.5 km/s, 17 ps, 2.8%; branch 3 at q = (1/11, 0, 1/7), ×6, 40 cm⁻¹, 4.1 km/s, 3.4 ps, 2.1%; branch 3 at q = (0, 1/11, 1/7), ×6, 39 cm⁻¹, 4.1 km/s, 3.3 ps, 2.0%; branch 3 at q = (1/11, 1/11, 0), ×6, 52 cm⁻¹, 3.4 km/s, 4.1 ps, 1.5%; branch 1 at q = (1/11, 0, 0), ×6, 18 cm⁻¹, 2.6 km/s, 3.9 ps, 1.2%; branch 2 at q = (1/11, 0, 1/7), ×6, 24 cm⁻¹, 2.5 km/s, 4.6 ps, 1.0%. The modes nearest Γ also stand for the longer waves that the mesh misses, so their shares, and those of the lowest frequencies, depend on the mesh. The four-phonon rates are sampled at random, so the lifetime and share of a mode that is scattered mostly that way can be far off.", "It would be 22% higher without four-phonon scattering, the same with one isotope of each element, and the same by relaxation times, which treat every collision as resisting the flow. Tunnelling between modes gives 38% of it, or 0.45 W/(m K), which is left out of the shares of the heat above. Our own correction for the longest sound waves, which phono3py's mesh samples poorly, gives 7% of the conductivity. In grains of 100 nm, whose walls scatter every phonon, it is 1.11 W/(m K), or 93% as much. That includes 0.45 W/(m K) of tunnelling, which was calculated again with the walls' scattering added to the modes' widths. Of the heat in those grains, tunnelling aside, half is carried below 63 cm⁻¹ and nine tenths below 409, and the lowest three branches carry 53%. With tunnelling, the conductivity within such a grain is 1.28 W/(m K) along a, 1.28 along b and 0.78 along c. Tunnelling isn't calculated again for the mean values without four-phonon scattering and with one isotope of each element, but is held at 0.45 W/(m K).", "By the fitted force constants, the lowest optical mode at Γ is 73 cm⁻¹, moving the atoms mostly perpendicular to c, with 70% of its kinetic energy on Ba, 12% on O (12% on O2) and 10% on Ru; and the lowest mode of the waves that double the cell, at A, is 49 cm⁻¹, moving the atoms mostly perpendicular to c, with 35% of its kinetic energy on As, 34% on O (33% on O2) and 31% on Ru. A mode can be low because its atoms are heavy, so these shares needn't show which atom is held most loosely.", "At 300 K its phonons are strongly damped. Heat then also shifts their frequencies, which is left out, and can change the value by a third or more.", "A separate calculation of its harmonic spectrum, by frozen waves, found no imaginary mode at its own wavevectors.", "The remaining notes are on the crystal's structure and ground state.", "The magnetic order is undecided, since the lowest states are too close to rank with confidence.", "A distortion to a lower symmetry strains the crystal by up to 0.2% and shifts atoms by up to 0.06 Å, which is averaged out in the structure that is given.", "Without a U, the gap in r²SCAN of a compound with moments on an open d shell can be several times too narrow.", "The ground state leaves out spin–orbit coupling, which is strong on Ru, and can change or remove the moments, and with them the order and any gap."]}, "run_times": {"this_property": ["Drawing of randomly displaced supercells: 2 s on 4 vCPUs (AMD EPYC).", "r²SCAN single point, 122 runs (spin-polarised): from 43 s (48 atoms, 3×3×3 k-mesh) to 5.6 min (60 atoms, 3×3×3 k-mesh) on 16 vCPUs, summing to 4.1 h.", "PBEsol+U single point, 4 runs (12 atoms, spin-polarised): from 9 s (32 k-points, light settings) to 45 s (75 k-points) on 4 vCPUs (Intel Xeon), summing to 1.7 min.", "PBEsol+U search for the lowest filling of the orbitals, 2 runs (12 atoms, 18 k-points, spin-polarised, light settings): 16 to 73 s each on 4 vCPUs (Intel Xeon).", "PBEsol+U relaxation, 2 runs (12 atoms, spin-polarised): 19 s (256 k-points, 2 steps) and 31 s (75 k-points, 10 steps) on 16 vCPUs (Intel Xeon).", "PBEsol+U single point with band energies, 3 runs (12 atoms, 256 k-points, spin-polarised): from 22 s (bands at 61 k-points) to 32 s (bands at 240 k-points) on 16 vCPUs (Intel Xeon), summing to 76 s.", "PBEsol+U DFPT permittivity and Born charges with their ground state (12 atoms, 168 k-points, further k-points of its own for the field's response, spin-polarised): 4.1 min on 16 vCPUs (Intel Xeon).", "phono3py and FourPhonon, phonon Boltzmann transport with three-phonon scattering and randomly sampled four-phonon processes, after a fit of force constants to given forces (12 atoms, 847 three-phonon q-points): 6.3 min on 16 vCPUs (AMD EPYC).", "Together these used 69 vCPU-hours."]}}